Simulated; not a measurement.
{"subject": "Diffusion of one Ag adatom on W(100)", "series": ["Adatoms on W(100), in which the adatom changes", "Ag adatoms on metals' bcc (100) faces, in which the substrate's metal changes"], "substrate": "The cell has W₉₆ and one adatom, in 12.65 × 12.65 Å at 90°, and is 23.4 Å high. It was cut from the bcc crystal (a = 3.162 Å in r²SCAN+rVV10), and its lowest 32 atoms are held. The clean slab was relaxed in each semilocal method, also from one random shake, after which it distorted by up to 0.27 Å in r²SCAN+rVV10 (which lowers the cell by 1.60 eV). Each method keeps its own lowest structure, and the others' began from r²SCAN+rVV10's. No other reconstruction was tried, whatever the real face does.", "method": {"r²SCAN+rVV10": "Plane-wave PAW in the DFT code, with a cutoff of 450 eV (the middle of a smooth one), 3 × 3 k-points centred on Γ, Gaussian smearing of 0.15 eV extrapolated to zero, and a dipole correction. Sites and saddles were run without spin, unless a test of each found a lower magnetic state. Each site and saddle is converged to 0.03 eV/Å on DFT's own forces, and each saddle's DFT curvature along its path is negative or nearly zero, unless a doubt says otherwise. Forces had an SCF tolerance of 1e-6 eV an atom, which is looser than the default. Each energy had the default, and the program's search for lower electronic states. In a magnetic slab that search keeps the order of the slab's moments.", "PBEsol": "Converged in the same way at its own lattice constant (-0.2%), with a cutoff of 420 eV. Its points began at r²SCAN+rVV10's, and it had no search of its own for other sites or paths.", "RPBE": "Converged in the same way at its own lattice constant (+1.1%), with a cutoff of 420 eV. Its points began at r²SCAN+rVV10's, and it had no search of its own for other sites or paths.", "search": "The learned potential PET-MAD-S v1.6.0 and then PET-OMat-S v1.0.0, corrected to this case's 15 r²SCAN+rVV10 points, proposed the structures. From 9 unlike places it found 1 site and traced 2 paths between sites, and 4 exchanges with one surface atom, of which DFT followed the lowest if it came within about 0.6 eV of the hops. Every energy here is DFT's, but which sites a saddle joins, and the stability of each point in other directions, rest on that corrected potential. An exchange that DFT didn't follow can still end far below the adatom's lowest site.", "left_out": "The energies have no zero-point or thermal part, and no spin–orbit coupling. The cell is neutral, and the surface has no defects but those named."}, "known_errors": ["Against 87 measured barriers on flat faces, mostly of metals, r²SCAN+rVV10's median error is 26% (0.08 eV), more often too high than too low, which misses our mark of 20%. Between cases that share an adatom or a substrate and differ by over 0.1 eV, it has the right order in 169 of 186 pairs, with a mean error of 47% of the mean difference. The measurements have errors too, and those of different laboratories sometimes differ severalfold. On the 67 that all three have, the median errors are 25% in r²SCAN+rVV10, 26% in PBEsol and 19% in RPBE.", "Against 26 measured adsorption energies of metal atoms, nearly all on metals, r²SCAN+rVV10's median error is 26% (0.53 eV; always guessing the measured median gives 15%), and it binds too strongly in 21. That misses our mark of 10%.", "A harder search from other starts, begun on another potential, was made for 24 random cases of this sort. It changed none of 31 barriers by over 0.03 eV, and 2 more had a value in only one of the searches. Rearranged structures are only met by chance, and it met one over 0.1 eV below the usual search's lowest in 1 of those cases. In one its lowest site was 1.6 eV (20%) higher.", "In 15 random cases on flat metals, two more layers with a finer k-mesh and more vacuum changed barriers by a mean of 0.01 eV (2% of their mean size) and at most 0.03 eV, and adsorption energies by a mean of 0.04 eV (1% or less of their mean size) and at most 0.14 eV. In 1 case the larger cell gave no barrier. In one more the two cells' lowest sites were unlike structures, 2.8 eV apart.", "In 11 random cases on flat metals, a wider cell changed barriers by a mean of 0.01 eV (3% of their mean size) and at most 0.07 eV, and adsorption energies by a mean of 0.04 eV (1% of their mean size) and at most 0.11 eV. In one more the two cells' lowest sites were unlike structures, 1.1 eV apart."], "meanings": "An adsorption energy is from the clean slab and the free atom, and is negative where the atom binds. A barrier for hopping is the highest saddle on the lowest route that was found from the adatom's lowest site to a copy of it, less that site's energy. A structure counts as rearranged, and not as a site, if an atom of the slab has left its place, or if the adatom lies over 2 Å below where it would touch the slab from above (by covalent radii).", "doubts": ["Some of these results are doubtful; see the notes after them."], "energies_eV": {"barrier for hopping, in the easiest direction": {"r²SCAN+rVV10": 0.453, "PBEsol": 0.504, "RPBE": 0.29}, "barrier for hopping, in any other direction": {"r²SCAN+rVV10": 0.477, "PBEsol": 0.515, "RPBE": 0.388}, "adsorption energy": {"r²SCAN+rVV10": -3.457, "PBEsol": -3.418, "RPBE": -2.548}}, "agreement_between_methods": ["The barrier for hopping spans 0.214 eV among these 3 methods, or 51% of their mean size.", "The adsorption energy spans 0.909 eV among these 3 methods, or 29% of their mean size.", "They agree on the sign of each energy that more than one of them gives."], "rates_per_second": {"about": "At 25, 100, 250 and 400 °C, for crossing one copy of that saddle from the site that its barrier counts from, by transition-state theory with no tunnelling or recrossing. Every method takes r²SCAN+rVV10's prefactors, which treat the adatom alone, on a held slab, as a quantum harmonic oscillator. The prefactors haven't been checked against measurements, and an error of 0.1 eV in a barrier changes a rate 49-fold at 25 °C and 5.6-fold at 400 °C.", "hopping, in the easiest direction": {"prefactor": "1.8e12, 1.8e12, 1.8e12, 1.8e12 (from vibrations of 1.9, 2.2 and 3.3 THz at the site, and 2.0 and 4.0 THz across the saddle)", "r²SCAN+rVV10": "3.9e4, 1.3e6, 7.7e7, 7.2e8", "PBEsol": "5.4e3, 2.8e5, 2.5e7, 3.0e8", "RPBE": "2.2e7, 2.1e8, 2.8e9, 1.2e10", "fastest_over_slowest": "4.1e3, 7.8e2, 1.2e2, 40"}, "hopping, in any other direction": {"prefactor": "1.6e12, 1.6e12, 1.6e12, 1.6e12 (from vibrations of 1.9, 2.2 and 3.3 THz at the site, and 2.5 and 3.5 THz across the saddle)", "r²SCAN+rVV10": "1.4e4, 5.7e5, 4.0e7, 4.2e8", "PBEsol": "3.1e3, 1.7e5, 1.7e7, 2.2e8", "RPBE": "4.4e5, 9.1e6, 2.9e8, 2.0e9", "fastest_over_slowest": "1.4e2, 52, 17, 8.9"}}, "routes_in_r²SCAN+rVV10": {"barrier for hopping, in the easiest direction": "On the corrected potential the route has 2 moves, of 3.6 and 3.6 Å, and advances by (3.2, 3.2) Å.", "barrier for hopping, in any other direction": "On the corrected potential the route has 2 moves, of 2.8 and 3.6 Å, and advances by (-3.2, 3.2) Å."}, "sites_and_saddles_in_r²SCAN+rVV10": {"lowest site": {"place": "a fourfold hollow", "nearest_neighbours_A": "1 W at 2.85, 1 W at 2.86, 2 W at 2.90, 1 W at 3.33", "height_over_the_clean_slab's_outermost_atom_A": 1.8, "most_displaced_atom_of_the_slab": "W, by 0.03 Å", "adatom's_Bader_charge_e": -0.36, "adatom's_Hirshfeld_moment_muB": 0.0, "cell's_moment_muB": 13.55, "change_in_the_work_function_eV": -0.03, "atoms_around_the_adatom_A": "Ag 0.00 0.00 0.00; W 1.58 -1.58 -1.78; W -1.58 1.58 -1.79; W 1.95 1.18 -1.78; W -1.18 -1.95 -1.78; W 0.18 -0.18 -3.32"}, "saddle of the hop in the easiest direction": {"energy_over_the_lowest_site_eV": 0.453, "place": "a bridge", "nearest_neighbours_A": "2 W at 2.72", "height_over_the_clean_slab's_outermost_atom_A": 2.37, "most_displaced_atom_of_the_slab": "W, by 0.04 Å", "adatom's_Bader_charge_e": -0.29, "adatom's_Hirshfeld_moment_muB": 0.0, "cell's_moment_muB": 13.68, "change_in_the_work_function_eV": -0.18, "adatom's_rough_share_of_the_motion_along_the_path": 0.99, "atoms_around_the_adatom_A": "Ag 0.00 0.00 0.00; W 0.17 1.37 -2.34; W -0.17 -1.37 -2.34; W 2.94 1.77 -2.35; W -2.94 -1.77 -2.35; W 1.60 -0.02 -3.86; W -1.61 0.02 -3.86"}, "saddle of the hop in another direction": {"energy_over_the_lowest_site_eV": 0.477, "place": "a bridge", "nearest_neighbours_A": "2 W at 2.72", "height_over_the_clean_slab's_outermost_atom_A": 2.07, "most_displaced_atom_of_the_slab": "W, by 0.08 Å", "adatom's_Bader_charge_e": -0.29, "adatom's_Hirshfeld_moment_muB": 0.01, "cell's_moment_muB": 13.68, "change_in_the_work_function_eV": -0.1, "adatom's_rough_share_of_the_motion_along_the_path": 0.98, "atoms_around_the_adatom_A": "Ag 0.00 0.00 0.00; W 1.76 -0.16 -2.06; W -1.76 0.17 -2.06; W 1.38 -2.90 -2.03; W -1.38 2.90 -2.03; W -0.03 -1.55 -3.58; W 0.03 1.56 -3.58; W -1.40 -3.32 -2.07; W 1.40 3.32 -2.07"}}, "clean_surface": {"work_function_eV": {"r²SCAN+rVV10": 4.43, "PBEsol": 4.42, "RPBE": 4.17}, "top_layer's_d_band_centre_from_the_Fermi_level_eV": {"r²SCAN+rVV10": {"W": 0.11}}, "largest_Hirshfeld_moment_of_an_atom_muB": {"r²SCAN+rVV10": 0.47, "PBEsol": 0.0, "RPBE": 0.0}}, "free_atom": {"moment_muB": {"r²SCAN+rVV10": 1.0, "PBEsol": 1.0, "RPBE": 1.0}}, "notes_on_the_results": {"doubts": ["For the clean slab, the program warned in r²SCAN+rVV10 that a lower electronic state was seen but not reached.", "The clean slab is magnetic in r²SCAN+rVV10 (up to 0.47 μB on an atom), but not in PBEsol and RPBE. That magnetism may be an error of the functional, which its values then carry."]}, "run_times": ["r²SCAN+rVV10 relaxation of a bulk metal in the DFT code (1 atoms): 9 s on 8 vCPUs (AMD EPYC).", "r²SCAN+rVV10 relaxation of a clean slab (96 atoms): 1,709 s on 16 vCPUs (AMD EPYC).", "search for sites and paths on the learned potential PET-MAD-S v1.6.0 (97 atoms): 143 s on 8 vCPUs (Intel Xeon).", "r²SCAN+rVV10 single points that steer the search in the DFT code, 3 runs (97 atoms): 152 to 660 s each on 16 vCPUs (AMD EPYC, Intel Xeon 6975P-C, Intel Xeon Platinum 8488C).", "search for sites and paths on the learned potential PET-OMat-S v1.0.0, corrected to the DFT points so far, 2 runs (97 atoms): 232 to 246 s each on 8 vCPUs (AMD EPYC).", "r²SCAN+rVV10 points that settle a minimum, and its search for lower states, in the DFT code (97 atoms): 8,217 s on 16 vCPUs (Intel Xeon 6975P-C).", "r²SCAN+rVV10 points that settle a saddle, and its search for lower states, in the DFT code, 2 runs (97 atoms): 6,145 to 14,783 s each on 16 vCPUs (AMD EPYC, Intel Xeon).", "r²SCAN+rVV10 single point of a clean slab, with the search for lower states, in the DFT code (96 atoms): 4,902 s on 16 vCPUs (AMD EPYC).", "r²SCAN+rVV10 states of a free atom in the DFT code (1 atoms): 28 s on 8 vCPUs (AMD EPYC).", "r²SCAN+rVV10 single points for the adatom's vibrations in the DFT code, 3 runs (97 atoms): 859 to 1,767 s each on 16 vCPUs (AMD EPYC, AMD EPYC 9755).", "PBEsol relaxation of a bulk metal in the DFT code (1 atoms): 8 s on 8 vCPUs (AMD EPYC).", "PBEsol relaxation of a clean slab, 2 runs (96 atoms): 51 to 537 s each on 16 vCPUs (AMD EPYC).", "PBEsol single point of a clean slab, with the search for lower states, in the DFT code (96 atoms): 509 s on 16 vCPUs (AMD EPYC).", "PBEsol states of a free atom in the DFT code (1 atoms): 9 s on 8 vCPUs (AMD EPYC).", "PBEsol points that settle a minimum, and its search for lower states, in the DFT code (97 atoms): 592 s on 16 vCPUs (AMD EPYC).", "PBEsol points that settle a saddle, and its search for lower states, in the DFT code, 2 runs (97 atoms): 549 to 1,859 s each on 16 vCPUs (AMD EPYC, Intel Xeon).", "RPBE relaxation of a bulk metal in the DFT code (1 atoms): 7 s on 8 vCPUs (AMD EPYC).", "RPBE relaxation of a clean slab, 2 runs (96 atoms): 40 to 506 s each on 16 vCPUs (AMD EPYC).", "RPBE single point of a clean slab, with the search for lower states, in the DFT code (96 atoms): 444 s on 16 vCPUs (AMD EPYC).", "RPBE states of a free atom in the DFT code (1 atoms): 10 s on 8 vCPUs (AMD EPYC).", "RPBE points that settle a minimum, and its search for lower states, in the DFT code (97 atoms): 729 s on 16 vCPUs (AMD EPYC).", "RPBE points that settle a saddle, and its search for lower states, in the DFT code, 2 runs (97 atoms): 594 to 795 s each on 16 vCPUs (AMD EPYC)."]}